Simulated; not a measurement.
{"formula": "Pa6NCl15", "space_group": "Im-3m", "property": "refractive index and optical absorption", "method": {"name": "r²SCAN+rVV10 by independent particles, moved to HSE06's gap, without excitons, local fields, phonons or spin–orbit coupling", "program": "dft", "known_error": "We have no test on magnets, and in our tests on 54 other crystals with direct gaps over 1.2 eV, it missed the refractive index measured below the gap by 3% on average."}, "notes": ["Spin–orbit coupling, which is left out, splits a partly filled f shell, and may change the gap and this spectrum markedly.", "The onsets share the error of HSE06's gap. We have no test on such magnets, and in our tests on four magnetic dioxides of actinides HSE06 missed the measured gap by 0.3 eV on average.", "The remaining notes are on the crystal's structure and ground state.", "Few compounds of Pa have been made, so a missing competing phase is likelier than usual.", "A partly filled 5f shell has several states in r²SCAN, and a calculation can end in one that is up to 0.1 eV per atom above the lowest, with another gap and another ranking of the magnetic orders.", "r²SCAN puts the filled 5f levels of protactinium too high and the empty ones too low, so the real gap may be much wider than r²SCAN's, as it was by 1.5 to 2 eV in our tests of three dioxides.", "With spin–orbit coupling a gap in r²SCAN+rVV10 is usually too narrow, so it needn't be nearer the real one than the gap without.", "r²SCAN+rVV10 can choose the wrong magnetic order, or give one to a crystal that really has none."], "caution": "Some of these results are doubtful; see the notes after them.", "structure": {"cell": {"a": 10.496}, "sites": [["Pa", "12e", 0.2336, 0, 0], ["N", "2a", 0, 0, 0], ["Cl", "6b", 0, 0.5, 0.5], ["Cl", "24h", 0, 0.2567, 0.2567]], "relaxed_in": "r²SCAN+rVV10", "starting_structure": "a calculated one from the Alexandria database"}, "values": {"refractive_index_at_long_wavelengths": 2.68, "electronic_permittivity": 7.16, "refractive_index_at_589_nm": 2.0, "abbe_number": null, "onset_of_direct_absorption_at_1_per_μm_eV": 1.17, "onset_above_band_gap_eV": 0.19, "onset_of_direct_absorption_at_10_per_μm_eV": 1.55, "direct_absorption_at_589_nm_per_μm": 20, "efficiency_of_an_ideal_solar_cell_0.5_μm_thick_by_direct_absorption_percent": 24.9}, "ground_state": {"method": "r²SCAN+rVV10", "program": "dft", "energy_above_hull_meV_per_atom": 106, "magnetic_order": "ferromagnetic", "kind_of_order_is_decided_in_this_method": false}, "notes_on_the_results": {"notes": ["Every transition is moved up by 0.59 eV, which makes the least direct gap 1.12 eV, as in HSE06. The band gap in HSE06 is 0.98 eV, and without phonons nothing is absorbed between the two.", "The transition across r²SCAN+rVV10's least direct gap, at H, is forbidden or nearly so: its Kane energy 2|p|²/m is under 0.01 eV. The first transition at that point whose mean Kane energy is 1 eV or more lies 0.87 eV higher.", "Up to 8 eV, the mean ε₂, smoothed by 0.1 eV, has peaks of 12 at 1.7 eV, 5.0 at 4.5 eV and 3.6 at 5.9 eV.", "Light of 589 nm lies above the direct gap, so the index there is the real part of a complex one, which we haven't tested and which can change fast with the wavelength. The index doesn't rise from 656 nm to 486, where it is 2.04 and 1.75, so it has no Abbe number.", "Sunlight (AM1.5G) offers 49.5 mA/cm² above the band gap of 0.98 eV, of which a film 500 nm thick on a mirror, with no reflection at its front, absorbs 39.6 by direct transitions. With only the radiative loss of a perfect absorber with that gap, a film's efficiency would be 24.9%. That is as uncertain as the absorption near the edge.", "The shift exceeds the gap that it corrects, so the strength of the absorption near the edge is uncertain. Where that absorption is strong, the index is uncertain too, even at long wavelengths. In a magnet one shift for all transitions is crude, and those within an ion's own shell, which colour many such crystals, are missing. With Pa, spin–orbit coupling could lower the edge by anything from almost nothing to about 1.2 eV, and no value from this spectrum is corrected for that. If p, d or f levels of Pa form a band edge, spin–orbit coupling mixes them, which can brighten a weak or forbidden transition, though not one that parity forbids. r²SCAN+rVV10 misplaces the f levels of Pa, so the transitions from or to them are unreliable.", "HSE06's run for the gap ends with other moments than the ground state's: the net moment per formula unit goes from 4.00 to 6.00 μB.", "The remaining notes are on the crystal's structure and ground state.", "The ground state's moments on protactinium are the spins alone, without the orbital moments that spin–orbit coupling brings. The real moments on protactinium, and their order, may be quite different, or they may vanish.", "The magnetic order is undecided, since the lowest states are too close to rank with confidence."]}, "run_times": {"this_property": ["HSE06 single point with band energies (22 atoms, 3×3×3 k-mesh, bands at 5 k-points, spin-polarised): 13 min on 16 vCPUs (Intel Xeon).", "HSE06 single point with band energies (22 atoms, 3×3×3 k-mesh, bands at 5 k-points, spin-polarised): 6.4 min on 32 vCPUs (Intel Xeon).", "PBEsol+U single point, 2 runs (22 atoms, 2×2×2 k-mesh, spin-polarised): 30 to 37 s each on 4 vCPUs (Intel Xeon).", "PBEsol+U search for the lowest filling of the orbitals (22 atoms, 2×2×2 k-mesh, spin-polarised, light settings): 92 s on 4 vCPUs (Intel Xeon).", "r²SCAN+rVV10 single point with independent-particle optics, 2 runs (22 atoms, 6×6×6 k-mesh, spin-polarised): 93 s (1 k-point for the optics, 106 empty bands) and 20 min (176 empty bands, k·p interpolation between the k-points) on 16 vCPUs (Intel Xeon).", "Together these used 13 vCPU-hours."]}}